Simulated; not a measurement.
{"material": "amorphous SiO₂/largely crystalline HfO₂ with an oxide layer of 75% Sc and 25% Al", "family": "dipole layers between amorphous silica and largely crystalline hafnia", "design": {"dopant": "Sc", "codopant": "Al", "share": 25}, "added_cations_1e14_per_cm2": {"Al": 1.81, "Sc": 5.44}, "method": "Learned potentials made this structure. NEP89 quenched the two films, and PET-MAD relaxed them, and then, with every mass set to 25 u, melted the middle of the stack at 5000 K, held it at 3200 K for 4.5 ps, cooled it to 1400 K in 9 ps and then to 100 K, and relaxed it. r²SCAN at 500 eV (PAW, Γ point, dipole correction) then relaxed it for up to 12 steps, towards 0.12 eV/Å. Atoms tagged 0 stayed where the potentials put them, and those tagged 2 moved as one body. The undoped stacks' and crystalline oxides' values were calculated beforehand in the DFT code, with the same PAW files. A threshold shift is the vacuum step of a blank, which is the same stack with a layer of HfO₂, less this stack's.", "check_against_measurements": "This method missed its check: for six elements, differences between mean shifts were 0.32 V off, where 0.25 was allowed and predicting no change gives 0.44. That supports a large change's direction, and not its size. The other quantities are unchecked. Measured with Al alone, in other stacks: +40 mV for each 10¹⁴/cm² (Suarez-Segovia et al., IEEE Electron Device Letters), and +0.12 V for 0.56 nm of its oxide (Zheng et al., IEEE Transactions on Electron Devices, 2022). Measured with Sc alone, in other stacks: −0.05 V for a whole film of its oxide, with fixed charge taken out (Adachi et al., ECS Transactions 11(4), 157, 2007).", "limits": "There is no silicon channel, gate metal or fixed charge, and the layer was put at the interface by hand. The potentials have no explicit long-range electrostatics. PET-MAD's energies favour large dipoles more than r²SCAN's do, so it probably exaggerates differences between layers. The slab's free faces can set its gap. The melt's height is fixed by an assumed volume for each oxide, which the added thickness mostly repeats.", "note": "This is one small glass. Its step scatters from glass to glass by 0.6 to 1.2 V, depending on the layer, so only the mean of many is a prediction. A state's shares are as the DFT code divides it among the atoms, and another division would give other shares.", "zero_of_the_shifts": "The blank only adds HfO₂ to HfO₂, which should shift nothing, yet its vacuum step lies 0.26 ± 0.05 V from that of the stack with no layer, for an unknown cause. So the zero of these shifts is unsure by about that much, and those from the blank were mostly more negative than the measured ones. This layer's mean shift is negative from the blank and positive from the stack with no layer, so the calculation doesn't show which way it moves a threshold.", "threshold_shift_of_all_cells_V": {"mean": -0.063, "standard_error": 0.067, "cells": 127, "mean_from_the_stack_with_no_layer": 0.198}, "r2SCAN": {"vacuum_step_hafnia_less_silica_eV": -2.736, "slab_gap_eV": 3.91, "highest_filled_state_shares": {"Si": 0.03, "O": 0.96, "Hf": 0.0, "Sc": 0.01, "Al": 0.0}, "lowest_empty_state_shares": {"Si": 0.0, "O": 0.4, "Hf": 0.6, "Sc": 0.0, "Al": 0.0}, "threshold_shift_V": 1.042, "largest_force_left_eV_per_angstrom": 0.106, "dopants": {"Al": {"effective_coordination_number": 3.97, "oxygen_bond_angstrom": 1.778, "share_of_its_oxygens_on_Si": 0.12, "share_of_its_oxygens_on_Hf": 0.62}, "Sc": {"effective_coordination_number": 4.14, "oxygen_bond_angstrom": 2.014, "share_of_its_oxygens_on_Si": 0.73, "share_of_its_oxygens_on_Hf": 0.36}}, "Si_O_Si_bridges": 40, "oxygens_on_one_Si": 16, "O_O_bonds": 0}, "structure_from_the_learned_potentials": {"cell_angstrom": [10.5, 10.5, 29.0], "elements": "Si O O O O O Si O O O O O Si Si O Si O O O Si O O O Si O Si Si Si O O Si Si O Si Si Si O O O Si Si O Si O O Si O O O O O Si O Si O O O O Si O Si O Si O O O O O O O O O O O O O O O Hf Hf O O O O O Hf Hf Hf Hf O O O O O O O Hf O Hf Hf O Hf O Hf Hf O O O O O Hf O O O O O O Hf O O O Hf O O Hf Hf O Hf O O Hf O Hf Hf O Hf O O O O O O Hf Hf O O Sc Sc O Sc O O O O O O O Al Sc O Al Sc O Sc", "tags": "11011111001111111000010010000111011000100000100000101010101000101110011111122212122121211121221121222221222111211212211212111112221221221112221111111111111111111111", "positions_angstrom": [[0.271, 2.331, 11.788], [2.996, 4.539, 13.356], [5.498, 1.942, 7.951], [5.336, 8.101, 12.185], [9.492, 2.118, 12.73], [4.826, 6.541, 10.071], [3.361, 5.921, 9.81], [0.85, 8.584, 11.904], [8.62, 5.064, 6.851], [3.021, 6.167, 8.157], [3.729, 10.307, 11.926], [8.454, 4.434, 11.347], [5.915, 7.523, 10.811], [1.312, 4.61, 13.46], [5.481, 4.396, 12.288], [6.394, 4.422, 15.386], [7.322, 6.829, 11.243], [2.45, 4.68, 5.948], [6.457, 4.384, 8.18], [3.416, 8.642, 6.412], [3.221, 0.674, 7.591], [8.507, 5.914, 9.176], [1.993, 8.897, 7.208], [6.089, 3.212, 7.128], [0.83, 6.064, 13.846], [8.752, 9.887, 7.473], [2.376, 6.126, 6.642], [6.188, 8.374, 7.963], [5.011, 3.895, 6.125], [3.539, 1.518, 9.991], [3.966, 4.009, 12.039], [3.115, 1.197, 11.528], [9.232, 0.253, 6.174], [8.586, 5.914, 10.775], [0.104, 3.651, 16.235], [0.744, 7.982, 7.734], [3.233, 3.182, 7.944], [9.786, 8.64, 7.646], [0.872, 7.876, 9.313], [7.53, 5.58, 7.967], [8.826, 3.444, 6.752], [0.48, 1.343, 7.791], [0.002, 1.269, 6.231], [3.533, 9.895, 5.382], [3.462, 4.425, 10.536], [3.462, 3.5, 6.344], [7.404, 2.807, 6.281], [4.726, 8.61, 7.345], [8.807, 0.345, 8.792], [3.287, 2.171, 5.437], [9.333, 10.28, 17.682], [3.953, 1.818, 8.492], [10.035, 6.512, 11.156], [2.821, 0.724, 5.984], [1.521, 1.268, 11.966], [9.991, 2.781, 5.824], [3.82, 2.418, 12.33], [9.069, 2.975, 8.294], [6.008, 1.585, 14.793], [6.768, 6.92, 7.545], [9.789, 1.638, 8.851], [0.836, 6.633, 6.804], [0.852, 7.394, 10.838], [7.237, 9.408, 7.299], [2.257, 6.553, 10.835], [10.341, 2.062, 10.274], [0.833, 3.831, 12.132], [3.229, 7.18, 5.731], [1.272, 0.677, 5.47], [9.909, 5.104, 16.333], [7.578, 4.208, 14.332], [6.206, 8.58, 9.581], [1.491, 0.096, 17.13], [9.061, 5.394, 19.972], [6.783, 0.051, 18.241], [10.121, 5.315, 23.569], [2.064, 5.321, 23.608], [7.632, 3.573, 21.8], [2.629, 1.814, 18.096], [0.916, 0.065, 23.189], [9.001, 8.904, 19.97], [10.158, 3.565, 21.612], [2.065, 8.814, 23.608], [2.486, 5.367, 16.134], [4.866, 5.327, 23.55], [10.493, 10.461, 19.54], [3.496, 8.82, 22.074], [10.41, 3.501, 19.55], [2.52, 5.423, 18.172], [3.774, 5.391, 19.952], [4.867, 1.826, 23.552], [1.013, 8.831, 19.695], [10.158, 7.067, 21.612], [4.907, 7.072, 21.592], [3.986, 0.228, 17.889], [7.163, 1.396, 15.943], [8.749, 5.323, 22.096], [1.077, 5.179, 19.658], [8.748, 1.823, 22.096], [0.916, 7.068, 23.191], [7.634, 7.075, 21.801], [6.157, 0.075, 23.184], [4.866, 8.824, 23.548], [3.355, 10.271, 15.977], [0.918, 3.566, 23.191], [2.378, 0.067, 21.79], [4.906, 3.57, 21.596], [4.47, 8.536, 15.64], [6.384, 8.669, 19.798], [6.429, 2.405, 18.98], [6.158, 3.574, 23.183], [1.103, 3.464, 17.573], [6.929, 4.254, 16.888], [7.306, 5.324, 23.613], [3.886, 1.818, 19.893], [2.38, 3.57, 21.794], [10.121, 8.823, 23.568], [7.777, 8.802, 18.37], [6.324, 5.348, 19.399], [2.068, 1.816, 23.608], [3.007, 1.865, 16.044], [6.158, 7.074, 23.181], [1.051, 3.592, 14.818], [4.044, 6.764, 17.812], [5.104, 7.102, 19.496], [7.97, 5.419, 18.179], [10.008, 0.144, 14.722], [3.498, 1.819, 22.076], [7.309, 1.826, 23.618], [7.63, 0.076, 21.802], [5.066, 3.663, 19.511], [7.306, 8.826, 23.614], [3.496, 5.322, 22.076], [5.123, 10.416, 19.51], [2.378, 7.07, 21.789], [8.748, 8.825, 22.095], [3.922, 8.82, 19.936], [9.044, 1.623, 19.823], [1.115, 1.729, 19.484], [4.905, 0.073, 21.595], [10.126, 1.816, 23.565], [10.156, 0.063, 21.609], [0.044, 7.083, 19.482], [7.948, 1.781, 17.879], [0.247, 8.444, 15.551], [5.361, 5.671, 15.381], [3.324, 3.74, 15.413], [7.23, 3.547, 12.488], [1.223, 6.906, 17.822], [8.804, 1.666, 14.488], [5.333, 3.094, 15.11], [2.476, 9.654, 14.299], [3.732, 3.619, 17.936], [4.905, 0.424, 14.706], [6.522, 7.318, 17.531], [9.601, 2.382, 16.216], [6.913, 1.658, 13.454], [5.083, 7.093, 16.4], [4.373, 9.248, 13.362], [8.896, 3.597, 18.297], [0.016, 10.029, 16.321], [0.678, 9.291, 13.667], [9.053, 7.165, 18.04], [0.738, 6.557, 15.833]]}, "structure_after_r2SCAN": {"cell_angstrom": [10.5, 10.5, 29.0], "elements": "Si O O O O O Si O O O O O Si Si O Si O O O Si O O O Si O Si Si Si O O Si Si O Si Si Si O O O Si Si O Si O O Si O O O O O Si O Si O O O O Si O Si O Si O O O O O O O O O O O O O O O Hf Hf O O O O O Hf Hf Hf Hf O O O O O O O Hf O Hf Hf O Hf O Hf Hf O O O O O Hf O O O O O O Hf O O O Hf O O Hf Hf O Hf O O Hf O Hf Hf O Hf O O O O O O Hf Hf O O Sc Sc O Sc O O O O O O O Al Sc O Al Sc O Sc", "tags": "11011111001111111000010010000111011000100000100000101010101000101110011111122212122121211121221121222221222111211212211212111112221221221112221111111111111111111111", "positions_angstrom": [[0.406, 2.338, 11.746], [3.201, 4.545, 13.29], [5.498, 1.942, 7.951], [5.384, 7.985, 12.164], [9.655, 2.143, 12.73], [4.876, 6.501, 10.022], [3.416, 5.863, 9.774], [1.033, 8.544, 11.863], [8.62, 5.064, 6.851], [3.021, 6.167, 8.157], [3.858, 10.293, 11.941], [8.595, 4.392, 11.285], [5.971, 7.452, 10.776], [1.526, 4.58, 13.418], [5.695, 4.255, 12.242], [6.709, 4.325, 15.354], [7.369, 6.766, 11.244], [2.45, 4.68, 5.948], [6.457, 4.384, 8.18], [3.416, 8.642, 6.412], [3.221, 0.674, 7.591], [8.531, 5.923, 9.159], [1.993, 8.897, 7.208], [6.089, 3.212, 7.128], [1.05, 6.018, 13.881], [8.752, 9.887, 7.473], [2.376, 6.126, 6.642], [6.188, 8.374, 7.963], [5.011, 3.895, 6.125], [3.627, 1.509, 10.006], [4.16, 3.96, 11.988], [3.234, 1.178, 11.54], [9.232, 0.253, 6.174], [8.652, 5.892, 10.752], [0.426, 3.471, 16.205], [0.744, 7.982, 7.734], [3.233, 3.182, 7.944], [9.786, 8.64, 7.646], [0.895, 7.841, 9.305], [7.53, 5.58, 7.967], [8.826, 3.444, 6.752], [0.48, 1.343, 7.791], [0.002, 1.269, 6.231], [3.533, 9.895, 5.382], [3.607, 4.369, 10.508], [3.462, 3.5, 6.344], [7.404, 2.807, 6.281], [4.726, 8.61, 7.345], [8.807, 0.345, 8.792], [3.287, 2.171, 5.437], [9.706, 10.17, 17.639], [3.953, 1.818, 8.492], [10.072, 6.535, 11.179], [2.821, 0.724, 5.984], [1.64, 1.273, 11.928], [9.991, 2.781, 5.824], [3.938, 2.387, 12.367], [9.069, 2.975, 8.294], [6.284, 1.488, 14.779], [6.768, 6.92, 7.545], [9.789, 1.638, 8.851], [0.836, 6.633, 6.804], [0.925, 7.342, 10.813], [7.237, 9.408, 7.299], [2.286, 6.437, 10.802], [10.386, 2.051, 10.266], [0.986, 3.834, 12.098], [3.229, 7.18, 5.731], [1.272, 0.677, 5.47], [10.216, 4.919, 16.402], [7.882, 4.077, 14.299], [6.248, 8.551, 9.587], [1.81, -0.037, 17.167], [9.572, 5.226, 19.888], [7.184, -0.142, 18.149], [10.668, 5.143, 23.501], [2.611, 5.149, 23.54], [8.179, 3.401, 21.732], [3.059, 1.693, 18.08], [1.463, -0.106, 23.121], [9.515, 8.726, 19.899], [10.705, 3.393, 21.543], [2.612, 8.643, 23.54], [2.814, 5.165, 16.093], [5.412, 5.155, 23.482], [11.0, 10.312, 19.446], [4.043, 8.648, 22.006], [10.855, 3.353, 19.475], [3.006, 5.291, 18.11], [4.281, 5.246, 19.891], [5.414, 1.654, 23.484], [1.508, 8.68, 19.637], [10.705, 6.895, 21.544], [5.454, 6.9, 21.523], [4.368, 0.088, 17.844], [7.455, 1.293, 15.912], [9.296, 5.151, 22.028], [1.571, 5.001, 19.574], [9.295, 1.651, 22.028], [1.463, 6.896, 23.122], [8.181, 6.903, 21.732], [6.704, -0.097, 23.115], [5.412, 8.652, 23.48], [3.665, 10.124, 15.972], [1.464, 3.395, 23.122], [2.925, -0.105, 21.722], [5.452, 3.398, 21.527], [4.809, 8.44, 15.598], [6.884, 8.501, 19.766], [6.872, 2.184, 18.961], [6.705, 3.402, 23.115], [1.443, 3.238, 17.506], [7.256, 4.15, 16.856], [7.852, 5.153, 23.545], [4.37, 1.654, 19.849], [2.927, 3.398, 21.725], [10.668, 8.651, 23.5], [8.233, 8.64, 18.325], [6.822, 5.19, 19.328], [2.614, 1.644, 23.54], [3.306, 1.729, 16.009], [6.705, 6.903, 23.112], [1.307, 3.503, 14.755], [4.502, 6.623, 17.746], [5.612, 6.94, 19.419], [8.467, 5.236, 18.069], [10.317, -0.009, 14.674], [4.044, 1.648, 22.008], [7.855, 1.654, 23.55], [8.177, -0.096, 21.734], [5.561, 3.515, 19.433], [7.852, 8.654, 23.546], [4.043, 5.15, 22.008], [5.568, 10.272, 19.43], [2.924, 6.898, 21.721], [9.295, 8.654, 22.026], [4.416, 8.654, 19.862], [9.53, 1.432, 19.776], [1.597, 1.595, 19.493], [5.452, -0.099, 21.527], [10.672, 1.645, 23.496], [10.703, -0.109, 21.541], [0.511, 6.948, 19.423], [8.374, 1.57, 17.827], [0.528, 8.301, 15.621], [5.754, 5.621, 15.301], [3.574, 3.557, 15.257], [7.474, 3.426, 12.46], [1.699, 6.78, 17.779], [9.066, 1.496, 14.442], [5.626, 3.006, 15.094], [2.707, 9.49, 14.339], [4.146, 3.463, 17.924], [5.162, 0.346, 14.697], [6.947, 7.231, 17.445], [9.918, 2.206, 16.162], [7.156, 1.521, 13.424], [5.503, 7.021, 16.33], [4.562, 9.207, 13.326], [9.266, 3.391, 18.292], [0.361, 9.931, 16.282], [0.915, 9.033, 13.696], [9.514, 7.009, 17.971], [1.028, 6.418, 15.892]]}, "run_times": ["melt and quench of 2 cells with the learned potential PET-MAD, 64 runs (164 atoms): 2,057 to 5,938 s each on 4 vCPUs (AMD EPYC, Intel Xeon).", "r²SCAN relaxation, 128 runs (164 atoms): 103 to 852 s each on 16 vCPUs (AMD EPYC, Intel Xeon).", "HSE06 single point, 4 runs (164 atoms): 403 to 654 s each on 16 vCPUs (AMD EPYC)."]}